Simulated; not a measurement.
{"material": "amorphous SiO₂/largely crystalline HfO₂ with an oxide layer of 75% Y and 25% W", "family": "dipole layers between amorphous silica and largely crystalline hafnia", "design": {"dopant": "Y", "codopant": "W", "share": 25}, "added_cations_1e14_per_cm2": {"W": 1.81, "Y": 5.44}, "method": "Learned potentials made this structure. NEP89 quenched the two films, and PET-MAD relaxed them, and then, with every mass set to 25 u, melted the middle of the stack at 5000 K, held it at 3200 K for 4.5 ps, cooled it to 1400 K in 9 ps and then to 100 K, and relaxed it. r²SCAN at 500 eV (PAW, Γ point, dipole correction) then relaxed it for up to 12 steps, towards 0.12 eV/Å. Atoms tagged 0 stayed where the potentials put them, and those tagged 2 moved as one body. The undoped stacks' and crystalline oxides' values were calculated beforehand in the DFT code, with the same PAW files. A threshold shift is the vacuum step of a blank, which is the same stack with a layer of HfO₂, less this stack's.", "check_against_measurements": "This method missed its check: for six elements, differences between mean shifts were 0.32 V off, where 0.25 was allowed and predicting no change gives 0.44. That supports a large change's direction, and not its size. The other quantities are unchecked. No measured shift was compared for W. Measured with Y alone, in other stacks: −0.14 V for 0.1 nm of its oxide, and −0.22 V for 0.7 nm (Zheng et al., IEEE Transactions on Electron Devices, 2022).", "limits": "There is no silicon channel, gate metal or fixed charge, and the layer was put at the interface by hand. The potentials have no explicit long-range electrostatics. PET-MAD's energies favour large dipoles more than r²SCAN's do, so it probably exaggerates differences between layers. The slab's free faces can set its gap. The melt's height is fixed by an assumed volume for each oxide, which the added thickness mostly repeats.", "note": "This is one small glass. Its step scatters from glass to glass by 0.6 to 1.2 V, depending on the layer, so only the mean of many is a prediction. A state's shares are as the DFT code divides it among the atoms, and another division would give other shares.", "zero_of_the_shifts": "The blank only adds HfO₂ to HfO₂, which should shift nothing, yet its vacuum step lies 0.26 ± 0.05 V from that of the stack with no layer, for an unknown cause. So the zero of these shifts is unsure by about that much, and those from the blank were mostly more negative than the measured ones.", "threshold_shift_of_all_cells_V": {"mean": -0.401, "standard_error": 0.072, "cells": 128, "mean_from_the_stack_with_no_layer": -0.137}, "r2SCAN": {"vacuum_step_hafnia_less_silica_eV": -0.412, "slab_gap_eV": 3.142, "highest_filled_state_shares": {"O": 0.95, "Si": 0.0, "Hf": 0.05, "Y": 0.0, "W": 0.0}, "lowest_empty_state_shares": {"O": 0.41, "Si": 0.0, "Hf": 0.01, "Y": 0.07, "W": 0.51}, "threshold_shift_V": -0.878, "largest_force_left_eV_per_angstrom": 0.118, "dopants": {"W": {"effective_coordination_number": 4.13, "oxygen_bond_angstrom": 1.798, "share_of_its_oxygens_on_Si": 0.0, "share_of_its_oxygens_on_Hf": 0.22}, "Y": {"effective_coordination_number": 4.92, "oxygen_bond_angstrom": 2.221, "share_of_its_oxygens_on_Si": 0.41, "share_of_its_oxygens_on_Hf": 0.36}}, "Si_O_Si_bridges": 44, "oxygens_on_one_Si": 8, "O_O_bonds": 0}, "structure_from_the_learned_potentials": {"cell_angstrom": [10.5, 10.5, 30.0], "elements": "O Si O Si O O O Si Si Si Si O O O O O O O Si O O O O O O O O Si Si O O O Si Si Si Si O O O O O Si O Si Si O O Si O O O Si Si Si O O Si O O O O O O O O O O Si Si O O Si O O O Hf Hf O O O O Hf Hf O O Hf O O O Hf Hf O Hf O O O O O O Hf Hf Hf O Hf Hf O O O O O O O O O Hf Hf Hf O O O O Hf Hf O O O Hf O O Hf O Hf Hf O Hf O O O O Hf O O O O Y O W O O Y Y W O O O O O O O Y O Y O O Y O O", "tags": "00011100100010000111001100100010110000110000111000011111110011111011111012211122112222122111112111222211121111111112222122222211112121212212222211111111111111111111111", "positions_angstrom": [[5.39, 8.342, 5.986], [2.246, 3.444, 6.07], [2.34, 6.485, 8.054], [3.622, 8.927, 11.045], [9.083, 5.267, 10.78], [7.961, 1.518, 14.846], [1.194, 2.421, 5.352], [0.856, 8.887, 6.568], [7.769, 4.494, 10.29], [4.861, 2.137, 6.684], [2.404, 6.354, 6.424], [0.125, 1.775, 7.677], [9.298, 10.009, 10.82], [1.341, 10.381, 6.13], [5.27, 7.155, 8.301], [6.27, 3.005, 6.696], [5.158, 4.375, 8.544], [3.101, 3.855, 9.978], [2.186, 1.15, 11.118], [8.692, 5.655, 18.694], [3.773, 2.955, 5.777], [7.704, 4.504, 8.58], [9.309, 1.631, 12.539], [3.431, 5.044, 12.307], [3.962, 6.274, 6.056], [1.108, 8.76, 8.166], [2.505, 8.124, 10.2], [6.443, 4.4, 7.549], [5.823, 9.786, 6.599], [7.312, 9.922, 6.01], [6.999, 0.463, 10.176], [1.628, 7.661, 5.83], [6.885, 7.475, 15.104], [6.654, 1.841, 10.925], [0.986, 2.712, 8.657], [5.941, 8.342, 9.157], [6.418, 5.698, 6.557], [5.719, 9.681, 8.228], [3.375, 0.052, 10.958], [9.959, 9.774, 13.506], [4.353, 1.982, 8.235], [0.433, 1.247, 6.174], [5.031, 0.62, 6.126], [8.786, 10.09, 6.563], [9.905, 0.17, 12.172], [5.09, 8.516, 10.523], [5.505, 4.899, 13.871], [1.553, 7.498, 9.067], [9.752, 8.802, 6.3], [9.444, 0.815, 5.711], [1.853, 4.984, 5.734], [2.572, 4.007, 11.526], [0.109, 5.127, 10.346], [6.922, 5.007, 13.196], [1.032, 0.272, 11.878], [2.55, 2.439, 12.022], [8.008, 2.165, 13.376], [5.24, 2.504, 10.548], [0.121, 3.906, 9.304], [8.699, 10.322, 8.178], [7.514, 8.424, 9.564], [6.786, 5.103, 11.519], [2.748, 9.038, 15.564], [0.437, 6.606, 9.783], [1.578, 1.648, 9.725], [2.088, 3.343, 7.668], [1.061, 4.633, 11.537], [8.16, 9.946, 9.659], [4.415, 3.182, 9.329], [7.818, 2.895, 10.527], [6.692, 1.676, 12.543], [5.295, 6.881, 6.699], [8.921, 0.324, 20.726], [7.875, 0.363, 24.644], [7.547, 9.113, 22.831], [4.804, 5.581, 20.517], [7.51, 0.32, 19.202], [0.906, 7.325, 20.999], [10.316, 0.368, 24.593], [5.018, 9.119, 22.634], [2.942, 3.013, 16.222], [2.205, 3.849, 19.444], [1.184, 3.863, 23.119], [2.624, 3.862, 24.646], [5.065, 7.367, 24.593], [9.021, 5.613, 24.219], [0.916, 3.906, 21.023], [7.875, 3.863, 24.648], [2.298, 2.113, 22.832], [9.964, 2.123, 20.524], [7.417, 7.356, 19.239], [3.421, 9.175, 18.846], [7.413, 3.86, 19.191], [6.179, 0.326, 20.84], [2.625, 0.362, 24.646], [8.886, 3.938, 20.647], [7.426, 3.822, 17.07], [3.64, 0.344, 20.737], [7.547, 2.114, 22.832], [3.769, 5.612, 24.22], [3.77, 9.111, 24.219], [6.434, 3.864, 23.121], [3.678, 7.395, 20.741], [10.04, 5.616, 20.489], [10.01, 9.076, 20.506], [2.297, 9.113, 22.831], [6.167, 3.803, 20.896], [6.209, 7.422, 20.94], [2.59, 7.202, 17.272], [6.002, 8.93, 18.797], [0.937, 5.59, 19.053], [6.185, 5.644, 19.039], [0.902, 0.365, 20.979], [8.871, 7.3, 20.692], [4.773, 2.086, 20.46], [1.184, 0.363, 23.12], [9.021, 2.113, 24.221], [10.316, 3.868, 24.59], [10.27, 2.12, 22.635], [8.598, 9.067, 18.949], [7.876, 7.363, 24.645], [1.185, 7.363, 23.118], [9.02, 9.113, 24.22], [2.625, 7.361, 24.644], [10.269, 9.122, 22.634], [10.268, 5.622, 22.634], [4.793, 9.125, 20.479], [3.396, 5.524, 19.069], [8.555, 2.086, 19.01], [2.196, 7.301, 19.372], [2.297, 5.612, 22.831], [2.102, 0.4, 19.337], [6.434, 7.363, 23.12], [7.447, 0.275, 17.135], [6.434, 0.362, 23.119], [0.939, 9.047, 19.094], [7.547, 5.612, 22.833], [10.316, 7.368, 24.59], [0.282, 6.001, 16.278], [3.77, 2.112, 24.221], [5.02, 2.119, 22.637], [5.065, 3.867, 24.592], [5.066, 0.364, 24.592], [5.018, 5.622, 22.636], [6.413, 1.996, 16.517], [0.126, 8.738, 15.904], [2.834, 1.295, 16.022], [1.836, 6.993, 14.305], [0.866, 2.195, 19.123], [8.67, 5.435, 16.485], [1.738, 9.43, 13.718], [1.333, 7.42, 15.984], [3.457, 8.475, 12.588], [3.339, 2.131, 18.975], [7.996, 3.793, 13.532], [7.597, 7.295, 16.592], [5.271, 7.392, 15.319], [1.74, 0.588, 17.228], [7.26, 8.91, 14.524], [8.726, 9.982, 15.521], [6.055, 2.12, 18.807], [3.977, 6.471, 13.661], [7.601, 6.257, 14.168], [4.551, 0.627, 16.27], [4.439, 8.841, 16.9], [2.153, 0.983, 14.404], [3.651, 3.808, 20.862]]}, "structure_after_r2SCAN": {"cell_angstrom": [10.5, 10.5, 30.0], "elements": "O Si O Si O O O Si Si Si Si O O O O O O O Si O O O O O O O O Si Si O O O Si Si Si Si O O O O O Si O Si Si O O Si O O O Si Si Si O O Si O O O O O O O O O O Si Si O O Si O O O Hf Hf O O O O Hf Hf O O Hf O O O Hf Hf O Hf O O O O O O Hf Hf Hf O Hf Hf O O O O O O O O O Hf Hf Hf O O O O Hf Hf O O O Hf O O Hf O Hf Hf O Hf O O O O Hf O O O O Y O W O O Y Y W O O O O O O O Y O Y O O Y O O", "tags": "00011100100010000111001100100010110000110000111000011111110011111011111012211122112222122111112111222211121111111112222122222211112121212212222211111111111111111111111", "positions_angstrom": [[5.39, 8.342, 5.986], [2.246, 3.444, 6.07], [2.34, 6.485, 8.054], [3.644, 8.902, 11.043], [9.104, 5.237, 10.777], [7.968, 1.126, 14.793], [1.194, 2.421, 5.352], [0.856, 8.887, 6.568], [7.82, 4.409, 10.292], [4.861, 2.137, 6.684], [2.404, 6.354, 6.424], [0.125, 1.775, 7.677], [9.349, 9.868, 10.76], [1.341, 10.381, 6.13], [5.27, 7.155, 8.301], [6.27, 3.005, 6.696], [5.158, 4.375, 8.544], [3.115, 3.79, 9.992], [2.183, 1.09, 11.123], [8.861, 4.964, 18.667], [3.773, 2.955, 5.777], [7.704, 4.504, 8.58], [9.323, 1.427, 12.515], [3.498, 4.967, 12.29], [3.962, 6.274, 6.056], [1.108, 8.76, 8.166], [2.532, 8.127, 10.167], [6.443, 4.4, 7.549], [5.823, 9.786, 6.599], [7.312, 9.922, 6.01], [7.03, 0.388, 10.156], [1.628, 7.661, 5.83], [7.073, 7.002, 15.284], [6.702, 1.776, 10.888], [0.986, 2.712, 8.657], [5.941, 8.342, 9.157], [6.418, 5.698, 6.557], [5.719, 9.681, 8.228], [3.408, 0.027, 10.945], [9.981, 9.541, 13.41], [4.353, 1.982, 8.235], [0.433, 1.247, 6.174], [5.031, 0.62, 6.126], [8.786, 10.09, 6.563], [9.959, -0.006, 12.123], [5.122, 8.506, 10.532], [5.539, 4.702, 13.854], [1.553, 7.498, 9.067], [9.752, 8.802, 6.3], [9.444, 0.815, 5.711], [1.853, 4.984, 5.734], [2.594, 3.949, 11.544], [0.136, 5.116, 10.36], [6.982, 4.737, 13.244], [1.074, 0.134, 11.856], [2.519, 2.38, 12.043], [8.012, 1.878, 13.38], [5.308, 2.483, 10.52], [0.121, 3.906, 9.304], [8.699, 10.322, 8.178], [7.524, 8.37, 9.515], [6.858, 4.914, 11.573], [2.935, 8.464, 15.403], [0.454, 6.605, 9.809], [1.556, 1.636, 9.741], [2.088, 3.343, 7.668], [1.093, 4.608, 11.537], [8.184, 9.878, 9.639], [4.442, 3.167, 9.338], [7.896, 2.8, 10.479], [6.699, 1.518, 12.489], [5.295, 6.881, 6.699], [9.085, -0.333, 20.695], [8.043, -0.311, 24.604], [7.715, 8.439, 22.79], [4.96, 4.93, 20.475], [7.673, -0.314, 19.19], [1.069, 6.656, 20.941], [10.484, -0.306, 24.553], [5.186, 8.445, 22.594], [3.206, 2.413, 16.307], [2.377, 3.185, 19.395], [1.353, 3.188, 23.079], [2.792, 3.187, 24.606], [5.234, 6.693, 24.552], [9.189, 4.939, 24.179], [1.09, 3.234, 20.971], [8.043, 3.188, 24.608], [2.466, 1.438, 22.791], [10.139, 1.469, 20.496], [7.57, 6.706, 19.155], [3.548, 8.528, 18.864], [7.592, 3.215, 19.202], [6.338, -0.339, 20.814], [2.793, -0.312, 24.605], [9.055, 3.285, 20.652], [7.567, 3.188, 17.077], [3.794, -0.315, 20.734], [7.715, 1.44, 22.792], [3.938, 4.938, 24.18], [3.938, 8.437, 24.179], [6.603, 3.19, 23.08], [3.824, 6.727, 20.692], [10.205, 4.956, 20.446], [10.158, 8.411, 20.456], [2.465, 8.439, 22.791], [6.33, 3.139, 20.877], [6.363, 6.775, 20.88], [2.7, 6.674, 17.179], [6.134, 8.304, 18.741], [1.096, 4.914, 18.99], [6.347, 4.973, 19.021], [1.061, -0.306, 20.941], [9.03, 6.635, 20.614], [4.933, 1.425, 20.449], [1.352, -0.311, 23.08], [9.189, 1.439, 24.181], [10.484, 3.194, 24.549], [10.438, 1.446, 22.595], [8.737, 8.432, 18.908], [8.044, 6.688, 24.605], [1.353, 6.689, 23.077], [9.188, 8.438, 24.18], [2.793, 6.687, 24.603], [10.437, 8.448, 22.594], [10.437, 4.948, 22.594], [4.953, 8.458, 20.461], [3.561, 4.876, 19.001], [8.728, 1.45, 19.006], [2.345, 6.627, 19.317], [2.465, 4.937, 22.791], [2.269, -0.262, 19.333], [6.603, 6.689, 23.079], [7.629, -0.231, 17.12], [6.602, -0.312, 23.079], [1.067, 8.386, 19.02], [7.716, 4.938, 22.793], [10.484, 6.694, 24.55], [0.301, 5.662, 16.248], [3.938, 1.438, 24.181], [5.188, 1.444, 22.597], [5.233, 3.193, 24.552], [5.234, -0.31, 24.551], [5.187, 4.947, 22.596], [6.478, 1.433, 16.565], [0.334, 8.407, 15.717], [3.022, 0.718, 16.019], [1.856, 6.516, 14.205], [1.029, 1.528, 19.073], [8.778, 4.793, 16.463], [1.704, 9.071, 13.705], [1.443, 6.984, 15.894], [3.478, 8.357, 12.553], [3.513, 1.447, 18.951], [8.018, 3.491, 13.59], [7.646, 6.602, 16.773], [5.455, 7.005, 15.365], [1.948, -0.051, 17.196], [7.544, 8.422, 14.765], [8.95, 9.691, 15.51], [6.214, 1.473, 18.807], [4.086, 6.363, 13.678], [7.753, 5.854, 14.268], [4.711, -0.005, 16.207], [4.538, 8.294, 16.927], [2.264, 0.548, 14.408], [3.813, 3.157, 20.807]]}, "run_times": ["melt and quench of 2 cells with the learned potential PET-MAD, 64 runs (167 atoms): 2,083 to 6,681 s each on 4 vCPUs (AMD EPYC, Intel Xeon).", "r²SCAN relaxation, 128 runs (167 atoms): 107 to 625 s each on 16 vCPUs (AMD EPYC, Intel Xeon).", "HSE06 single point, 4 runs (167 atoms): 434 to 575 s each on 16 vCPUs (AMD EPYC)."]}